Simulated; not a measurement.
{"formula": "AgMn6(P3O10)(P2O7)2", "space_group": "P2_1/m", "property": "Bader charges", "method": {"name": "r²SCAN+U (U = 1.7 eV on Mn), with Bader's analysis of the density", "program": "our DFT code", "known_error": "In our tests on over 100 crystals, our DFT code's and VASP's mean charges of an element differed by 0.01 e in the median, and by about 0.3 e at most, in perchlorates, where our DFT code's match a calculation with all the electrons."}, "notes": ["Sites are numbered by element in the order of the structure's list, and are given only where an element's atoms differ by 0.05 e or more.", "A Bader charge is not an oxidation state: in a salt it's usually smaller, and in an alloy it also counts how the atoms share the space.", "Our own script averages the atoms' charges, and gives any maximum of the density on a bond between two like atoms of a non-metal or metalloid to those atoms.", "The remaining notes are on the crystal's structure and ground state.", "In our tests on oxides of divalent Mn or Ni, the gap in r²SCAN with a U was mostly too narrow, by up to 1.8 eV.", "r²SCAN+U can choose the wrong magnetic order, or give one to a crystal that really has none."], "caution": "The crystal's structure or ground state is in some doubt; see the notes after the results.", "structure": {"cell": {"a": 5.361, "b": 26.701, "c": 6.587, "beta": 107.35}, "sites": [["Ag", "2e", 0.2415, 0.25, 0.4117], ["Mn", "4f", 0.1234, 0.6836, 0.2797], ["Mn", "4f", 0.1835, 0.5441, 0.6853], ["Mn", "4f", 0.2111, 0.0984, 0.0856], ["P", "2e", 0.4544, 0.25, 0.9137], ["P", "4f", 0.2463, 0.6679, 0.8075], ["P", "4f", 0.2894, 0.5244, 0.2048], ["P", "4f", 0.3168, 0.11, 0.6145], ["O", "2e", 0.1664, 0.25, 0.7954], ["O", "2e", 0.6366, 0.25, 0.7772], ["O", "4f", 0.0674, 0.6651, 0.9483], ["O", "4f", 0.1175, 0.6944, 0.5992], ["O", "4f", 0.1277, 0.5481, 0.9973], ["O", "4f", 0.1387, 0.5211, 0.3672], ["O", "4f", 0.142, 0.0957, 0.394], ["O", "4f", 0.1558, 0.1227, 0.7648], ["O", "4f", 0.3856, 0.6195, 0.7899], ["O", "4f", 0.4116, 0.0256, 0.1741], ["O", "4f", 0.4578, 0.0584, 0.7053], ["O", "4f", 0.488, 0.6498, 0.3895], ["O", "4f", 0.4952, 0.7035, 0.9328]], "relaxed_in": "r²SCAN+U (U = 1.7 eV on Mn)", "starting_structure": "a measured one from the Crystallography Open Database"}, "values": {"mean_charges_e": {"Ag": 0.77, "Mn": 1.62, "P": 3.88, "O": -1.57}, "charges_of_unlike_sites_e": {"O1": -1.56, "O2": -1.56, "O3": -1.57, "O4": -1.53, "O5": -1.57, "O6": -1.57, "O7": -1.56, "O8": -1.56, "O9": -1.56, "O10": -1.56, "O11": -1.63, "O12": -1.56, "O13": -1.61}, "mean_basin_volumes_Å3": {"Ag": 22.2, "Mn": 10.4, "P": 2.8, "O": 14.4}}, "ground_state": {"method": "r²SCAN+U", "program": "our DFT code", "energy_above_hull_meV_per_atom": 0, "magnetic_order": "ferrimagnetic", "kind_of_order_is_decided_in_this_method": false}, "notes_on_the_results": {"notes": ["The remaining notes are on the crystal's structure and ground state.", "The magnetic order is undecided, since the lowest states are too close to rank with confidence.", "The gap depends on the order: in r²SCAN+U and on the same k-points, another state, with opposed spins and no net moment, has a gap that is 0.14 eV wider."]}, "run_times": {"this_property": ["Our DFT code, r²SCAN+U single point with Bader charges (76 atoms, 48 k-points, spin-polarised): 16 min on 16 vCPUs (AMD EPYC)."]}}